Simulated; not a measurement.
{"formula": "SrY4Ag5", "space_group": "P4/mmm", "property": "orbital make-up of the electronic states", "method": {"name": "r²SCAN, with Löwdin's projections of the states", "program": "our DFT code", "known_error": "In our tests on 61 crystals, our DFT code and VASP agreed within 0.05 eV on a centre and 1 point on a share nine times in ten, but another choice of orbitals often changes a share by 10 to 60% of itself, and typically moves a centre by 0.1 eV, or by 0.3 for an early metal's d and 0.7 for a metal's p."}, "notes": ["Our DFT code projects the states on free atoms' orbitals, made orthogonal by Löwdin's method, and our own script averages over energy, so counts and shares are approximate.", "A shell's centre is the mean energy of the middle 80% of its filled states, over all its element's atoms, and its marks are the means around their 10% and 90% points. Its count includes its share of the bonds, so a formally empty shell has one too.", "Energies are from the Fermi level, and states are counted down to −12 eV, or −17 for Y 4d. A shell may have gaps between its marks, so its centre is a mean and needn't be a level. Weight in a distant band can pull a mark far out, and the centre too.", "Densities of states are of both spins, and are converged to about 5%, except beside narrow peaks and in dips. Those at the Fermi level are averaged over about 0.1 eV, so beside a steep edge they take in its tail.", "The rest of the states lies in shells that aren't named, such as most elements' outer s, or in no orbital, as between the atoms. Most metals' empty p shells aren't projected on, so their neighbours' counts and shares take in part of that weight.", "The empty d shell of Sr is projected on for the shares, and not for the counts.", "The d shells of Sr and Y are wide enough to take in part of the neighbours' states, so their weight in the filled states and at the Fermi level can be too high."], "structure": {"cell": {"a": 3.666, "c": 18.471}, "sites": [["Sr", "1a", 0, 0, 0], ["Y", "2g", 0, 0, 0.2078], ["Y", "2g", 0, 0, 0.4029], ["Ag", "1d", 0.5, 0.5, 0.5], ["Ag", "2h", 0.5, 0.5, 0.1194], ["Ag", "2h", 0.5, 0.5, 0.305]], "relaxed_in": "r²SCAN", "starting_structure": "a calculated one from the Alexandria database"}, "values": {"filled_shells": {"Y 4d": {"electrons_per_atom": 2.2, "centre_eV": -1.86, "lower_mark_eV": -5.3, "upper_mark_eV": -0.2}, "Ag 4d": {"electrons_per_atom": 9.8, "centre_eV": -5.16, "lower_mark_eV": -5.5, "upper_mark_eV": -4.7}}, "states_at_the_fermi_level_per_eV_per_atom": 0.62, "mean_states_per_eV_per_atom_in_ranges_from_the_fermi_level": {"−1.5 to 0 eV": 0.54, "−0.3 to 0 eV": 0.67, "0 to 0.3 eV": 0.63, "0 to 1.5 eV": 0.78}, "shares_at_the_fermi_level_percent": {"Y 4d": 55, "Sr 4d": 12, "Ag 4d": 4, "the rest": 29}, "states_at_the_fermi_level_per_eV_per_atom_of_its_element": {"Sr 4d": 0.71, "Y 4d": 0.85, "Ag 4d": 0.054}}, "ground_state": {"method": "r²SCAN", "program": "our DFT code", "energy_above_hull_meV_per_atom": 18, "magnetic_order": "none"}, "notes_on_the_results": {"notes": ["Within 1.5 eV of the Fermi level the density of states, per eV and atom and averaged over about 0.1 eV, is highest (1.52) at +0.65 eV. It stays above half of that from +0.38 to +0.88 eV. Within 1.5 eV of the Fermi level it is lowest (0.20) at the lower end of that range."]}, "run_times": {"this_property": ["Our DFT code, r²SCAN single point with density of states, 2 runs (10 atoms, 300 k-points, 1,296-point k-mesh for the density of states): 25 s each on 16 vCPUs (AMD EPYC).", "Of these, the runs added for the analysis of the shells (methods run: r²SCAN) used 6.7 vCPU-minutes.", "Of these, the runs added for the analysis of the Fermi level (methods run: r²SCAN) used 6.7 vCPU-minutes.", "A calculation may also rest on runs that weren't added for it."]}}